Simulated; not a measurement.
{"formula": "MgZnNi4O8", "space_group": "C2/m", "property": "altermagnetism and spin splitting", "method": {"name": "r²SCAN+U (U = 2.4 eV on Ni)", "program": "dft", "known_error": "Its classing of a given order agreed with a second analysis for all 137 antiferromagnets in our tests, so it is as sure as the calculated order and structure."}, "notes": ["The remaining notes are on the crystal's structure and ground state.", "In our tests on oxides of divalent Mn or Ni, the gap in r²SCAN with a U was mostly too narrow, by up to 1.8 eV.", "r²SCAN+U can choose the wrong magnetic order, or give one to a crystal that really has none."], "structure": {"cell": {"a": 10.135, "b": 5.729, "c": 5.957, "beta": 125.31}, "sites": [["Mg", "2a", 0, 0, 0], ["Zn", "2b", 0, 0.5, 0], ["Ni", "2c", 0, 0, 0.5], ["Ni", "2d", 0, 0.5, 0.5], ["Ni", "4f", 0.25, 0.25, 0.5], ["O", "4i", 0.247, 0, 0.702], ["O", "4i", 0.2517, 0, 0.2954], ["O", "8j", 0.0242, 0.2489, 0.2744]], "relaxed_in": "r²SCAN+U (U = 2.4 eV on Ni)", "starting_structure": "a calculated one from the Materials Project"}, "values": {"is_altermagnet": false, "largest_spin_moment_within_a_sphere_μB": 1.7}, "ground_state": {"method": "r²SCAN+U", "program": "dft", "energy_above_hull_meV_per_atom": 41, "magnetic_order": "antiferromagnetic"}, "notes_on_the_results": {"notes": ["In the calculated order, spins are parallel out to 2.86 Å, and opposed in all of the Ni1–Ni2 pairs at 5.07 Å and in none at 5.13 Å. An element's sites are numbered as they come in the structure. The real crystal's pattern can be another.", "It isn't an altermagnet, since a translation takes one spin's atoms to the other's, which makes the two spins' bands the same at every k-point. None of the orders that were searched is one."]}}